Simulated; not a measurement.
{"molecule": "IrCp(N2)", "what": "The cross section and rate for the ionisation of (cyclopentadienyl)(dinitrogen)iridium by electrons, with its polarisability, in the gas", "formula": "C5H5IrN2", "ligands": {"Cp": "cyclopentadienyl", "N2": "dinitrogen"}, "about": "Each species is calculated as one molecule in vacuum, in its lowest form found. Molecules are chosen to fill series, and some have never been made.", "series": ["The ions of MCp(N2), in the gas", "The ions of IrCpL (L neutral), in the gas"], "method": {"structure": "The lowest form found of the neutral, a triplet, from starts that the learned potential OrbMol-v2 proposed. It was relaxed in ωB97X-D3(BJ), in PySCF.", "cross_section": "The binary-encounter-Bethe (BEB) model of Kim and Rudd (Phys. Rev. A 50, 3954), a formula with no fitted constant, on the binding and kinetic energies of Hartree–Fock orbitals from PySCF 2.15.1. Those are in def2-TZVP. The level with the largest share (92%) of the orbital that ωB97X-D3(BJ)'s ion lacks is moved to ωB97M-V's vertical ionisation energy, as is any that lies above that, and the others keep Hartree–Fock's energies, which are often too deep. The rates depend strongly on those levels, so they're rougher than the peak. It's the total over all the ions that a collision gives, but leaves out excitation followed by autoionisation. Orbitals of like energies are listed together. Atoms beyond Ne have that basis uncontracted, and SBKJC core potentials, after Huo and Kim (Chem. Phys. Lett. 319, 576). Ionisation from those cores is left out.", "on_G₀W₀'s_levels": "The same sum, on ωB97X-D3(BJ)'s orbitals in that basis, with their binding energies from PySCF's G₀W₀ (density-fitted, by analytic continuation), and with no level moved. Each estimates a band of the photoelectron spectrum, without spin–orbit coupling, though beyond about 20 eV a real band often breaks up into satellites. Levels that DFT puts deeper than 40 eV only keep DFT's energies, and are marked so. A level's make-up is Löwdin's, in the free atoms' orbitals. Each spin has levels of its own, which only roughly stand for the ion's multiplets.", "dipole_and_polarisability": "ωB97M-V without its VV10 term, in PySCF, with all electrons in x2c-TZVPPall and diffuse functions. The polarisability is the electronic part alone, from the dipole in small static fields."}, "checks_against_measurements": ["On 1 measured peak cross section of a transition metal's compound, BEB on Hartree–Fock's levels is off by 0.30 Å² (2.0%), but that is too few to judge. BEB on G₀W₀'s levels is off by 9.7%.", "The rates, and the cross sections away from the peak, aren't checked.", "On 23 measured first photoelectron bands of transition metals' compounds (mostly closed shells), G₀W₀ is off by a mean of 0.25 eV (2.6%) and at most 0.7 eV, which passes the limit of 5% that was set beforehand. Their deeper levels aren't checked.", "On 16 measured polarisabilities (of hydrides, halides, three metallocenes and OsO4), ωB97M-V is off by a mean of 0.31 Å³ (3.6%), which passes the limit of 6% that was set beforehand, as do its trends. It had no case like this one, so this counts as unchecked."], "vertical_ionisation_energy_eV": {"ωB97M-V": 6.75, "PBE0-D3(BJ)": 6.85, "r²SCAN-D4": 6.99, "B2GP-PLYP-D3(BJ)": 6.77, "CCSD(T)": 6.78}, "Hartree–Fock_orbitals_[binding_eV,kinetic_eV,electrons]": [[7.2, 31.4, 1, "moved to the ionisation energy"], [7.3, 37.1, 1], [9.0, 47.7, 1], [9.4, 54.3, 1], [9.8, 44.6, 1], [10.2, 50.5, 1], [10.3, 42.5, 2], [10.5, 55.6, 1], [10.8, 54.8, 1], [11.7, 46.1, 1], [12.3, 48.0, 1], [14.6, 36.5, 4], [14.9, 28.3, 2], [15.5, 33.7, 3], [15.8, 34.5, 1], [17.6, 44.2, 4], [18.1, 55.5, 1], [18.7, 55.3, 1], [19.7, 27.3, 2], [20.4, 35.8, 4], [23.5, 59.8, 2], [26.6, 41.3, 4], [32.3, 38.1, 2], [40.4, 69.0, 2], [64.6, 60.2, 3], [67.1, 59.8, 3], [113.2, 45.6, 2], [306.1, 435.9, 10], [427.3, 602.0, 4]], "BEB_cross_section_Å²": {"8 eV": 0.299, "10 eV": 0.996, "12 eV": 2.23, "15 eV": 4.21, "20 eV": 7.91, "30 eV": 13.7, "50 eV": 18.5, "70 eV": 19.6, "100 eV": 19.2, "200 eV": 15.4, "500 eV": 9.18, "1000 eV": 5.6}, "its_peak": {"eV": 76, "Å²": 19.6}, "BEB_rate_coefficient_for_Maxwellian_electrons_m³_per_s": {"kT = 2 eV": {"value": 1.3e-15, "with_the_methods'_highest_and_lowest_ionisation_energies": [1.2e-15, 1.3e-15]}, "kT = 3 eV": {"value": 6.9e-15, "with_the_methods'_highest_and_lowest_ionisation_energies": [6.6e-15, 6.9e-15]}, "kT = 5 eV": {"value": 3.4e-14, "with_the_methods'_highest_and_lowest_ionisation_energies": [3.3e-14, 3.4e-14]}, "kT = 10 eV": {"value": 1.5e-13, "with_the_methods'_highest_and_lowest_ionisation_energies": [1.5e-13, 1.5e-13]}}, "on_G₀W₀'s_levels": {"G₀W₀_levels_[binding_eV,kinetic_eV,electrons,make-up]": [[6.8, 37.4, 1, "41% C 2p, 28% Ir 5d"], [6.9, 43.5, 1, "50% C 2p, 33% Ir 5d"], [7.8, 53.3, 2, "85% Ir 5d"], [8.4, 53.6, 3, "84% Ir 5d"], [8.9, 53.8, 1, "81% Ir 5d"], [10.0, 37.7, 2, "70% C 2p, 25% Ir 5d"], [10.6, 42.0, 1, "56% C 2p, 35% Ir 5d"], [10.8, 43.7, 1, "52% C 2p, 41% Ir 5d"], [13.5, 30.0, 1, "83% C 2p"], [13.5, 37.1, 4, "77% C 2p"], [13.9, 30.1, 1, "78% C 2p"], [14.3, 35.0, 4, "66% C 2p, 24% H 1s"], [15.5, 54.9, 2, "52% N 2p, 32% N 2s"], [15.9, 45.7, 4, "92% N 2p"], [17.9, 27.3, 2, "52% C 2p, 28% H 1s"], [18.3, 36.8, 4, "48% C 2p, 26% C 2s"], [20.0, 59.5, 2, "42% N 2p, 40% N 2s"], [22.9, 42.2, 4, "55% C 2s, 29% C 2p"], [27.4, 38.6, 2, "61% C 2s, 25% C 2p"], [33.9, 70.1, 2, "68% N 2s, 28% N 2p"], [58.7, 60.6, 5, "99% Ir 5p", "DFT's"], [60.2, 60.1, 1, "98% Ir 5p", "DFT's"], [102.2, 46.7, 2, "97% Ir 5s", "DFT's"], [280.3, 435.5, 10, "99% C 1s", "DFT's"], [395.1, 601.3, 4, "100% N 1s", "DFT's"]], "BEB_cross_section_Å²": {"8 eV": 0.359, "10 eV": 1.67, "12 eV": 3.36, "15 eV": 5.95, "20 eV": 10.6, "30 eV": 17.2, "50 eV": 22.4, "70 eV": 23.3, "100 eV": 22.6, "200 eV": 17.9, "500 eV": 10.6, "1000 eV": 6.41}, "its_peak": {"eV": 72, "Å²": 23.3}, "BEB_rate_coefficient_for_Maxwellian_electrons_m³_per_s": {"kT = 2 eV": 1.9e-15, "kT = 3 eV": 9.9e-15, "kT = 5 eV": 4.6e-14, "kT = 10 eV": 1.9e-13}, "agreement": "Its first level, at 6.84 eV, is within 1% of ωB97M-V's vertical ionisation energy without its spin–orbit shift. Its peak is 19% above that on Hartree–Fock's levels, and its rate at kT = 3 eV is 43% above theirs."}, "in_ωB97M-V": {"dipole_moment_D": 1.62, "mean_polarisability_Å³": 16.6}, "atoms_in_ωB97X-D3(BJ)_Å": "Ir 0.000 0.000 0.000; C 1.377 -0.256 1.666; C 2.086 -0.598 0.463; C 2.176 0.578 -0.345; C 1.533 1.648 0.351; C 1.042 1.140 1.594; H 1.187 -0.919 2.509; H 2.498 -1.576 0.219; H 2.649 0.643 -1.324; H 1.430 2.673 -0.004; H 0.521 1.714 2.359; N -1.186 0.270 -1.513; N -1.838 0.447 -2.387", "run_times": ["ωB97X-D3(BJ) relaxations of a neutral species, with its vibrations, and its single points in four functionals and with spin–orbit coupling, and its ions at that structure, its Hartree–Fock orbitals and its dipole in small fields, in PySCF (13 atoms): 1,634 s on 8 vCPUs (Intel Xeon).", "ωB97X-D3(BJ) single points of a neutral and its cation, with the neutral's Hartree–Fock orbitals and G0W0 levels, in PySCF (13 atoms): 171 s on 8 vCPUs (Intel Xeon)."]}